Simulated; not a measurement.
{"formula": "Mn4Nb2O9", "space_group": "P-3c1", "property": "relaxed structure and ground state", "method": {"name": "BLYP", "program": "dft", "in_general": "The crystal is relaxed with density functional theory in a plane-wave PAW code, using BLYP, a GGA functional, with spin. DFT starts from a learned potential's guess (PET-MAD or PET-OMat) where that lies near the starting structure, and from the starting structure too where the guess goes far. A few collinear magnetic orders are tried wherever a moment survives, and the relaxation keeps the starting symmetry unless such an order lowers it. All this is at 0 K, for perfectly ordered crystals, without zero-point energy, spin–orbit coupling, a Hubbard U or long-range dispersion forces."}, "values": {"volume_Å3_per_atom": 12.09, "density_g_per_cm3": 5.03, "formation_energy_eV_per_atom": -2.141, "band_gap_eV": 1.41, "least_direct_gap_eV": 1.42, "magnetic_order": "antiferromagnetic", "net_spin_moment_μB_per_formula_unit": 0.0, "largest_atomic_spin_moment_μB": 4.0}, "structure": {"cell": {"a": 5.347, "c": 14.648}, "sites": [["Mn", "4d", "1/3", "2/3", 0.016], ["Mn", "4d", "1/3", "2/3", 0.2987], ["Nb", "4c", 0, 0, 0.1419], ["O", "6f", 0.2829, 0, 0.25], ["O", "12g", 0.0202, 0.3338, 0.915]], "relaxed_in": "BLYP", "starting_structure": "a measured one from the Crystallography Open Database", "before_relaxation": {"space_group": "P-3c1", "cell": {"a": 5.329, "c": 14.315}, "sites": [["Mn", "4d", "1/3", "2/3", 0.019], ["Mn", "4d", "1/3", "2/3", 0.3034], ["Nb", "4c", 0, 0, 0.1426], ["O", "6f", 0.276, 0, 0.25], ["O", "12g", 0.028, 0.336, 0.914]]}}, "measured": ["Measured at an unlisted temperature: a = 5.329 Å and c = 14.315 Å (Rohweder and Müller-Buschbaum, Journal of the Less Common Metals, 1988; COD 2002395). The relaxed volume is 3.0% larger. In the measured cell, the relaxed fractional coordinates put every atom within 0.07 Å of its measured place."], "notes_on_the_results": {"notes": ["Relaxed Mn₄Nb₂O₉: space group P-3c1, 30 atoms in the primitive cell, 12.09 Å³ per atom, 5.03 g/cm³", "Neighbours: Mn1 has 6 O (3 at 2.14 and 3 at 2.28 Å) [MnO₆ octahedron, angles 82 to 100°]. Mn2 has 6 O (3 at 2.06 and 3 at 2.43 Å) [MnO₆ octahedron, uneven bonds, angles 76 to 109°]. Nb has 6 O (3 at 1.92 and 3 at 2.19 Å) [NbO₆ octahedron, uneven bonds, angles 73 to 103°]. O1 has 2 Mn at 2.06 Å and 2 Nb at 2.19 Å. O2 has 1 Nb at 1.92 Å and 3 Mn (1 at 2.14, 1 at 2.28 and 1 at 2.43 Å). The shortest Mn–Mn distance is 3.12 Å, Nb–Nb 3.17 Å and Mn–Nb 3.21 Å.", "Formation energy: −2.141 eV per atom, from α-Mn (space group I-43m, taken as ferrimagnetic, unlike the real metal), bcc Nb (space group Im-3m) and O₂ molecules.", "Magnetism: antiferromagnetic, with no net moment. Spins are opposed in all of the Mn1–Mn1 pairs at 3.12 Å and in none of the Mn1–Mn2 pairs at 3.18 Å. The spins form alternating (100) layers, 1.5 to 3.1 Å apart. The moments within atomic spheres, whose radii are about 0.4 of each atom's shortest bond and so grow with it, are Mn1 ±4.00, Mn2 ±3.89 μB.", "This is the lowest state found from 52 collinear starts. On the structure relaxed from parallel spins, rougher runs with fewer k-points give the states these energies in meV per Mn, by the share of pairs that are opposed: this order (all of Mn1–Mn1 at 3.16 Å, none of Mn1–Mn2 at 3.17 Å and all of Mn2–Mn2 at 6.58 Å), −109; all of Mn1–Mn1 at 3.16 Å, half of Mn1–Mn2 at 3.17 Å and all of Mn2–Mn2 at 6.58 Å, −100; all of Mn1–Mn1 at 3.16 Å, half of Mn1–Mn2 at 3.17 Å and none of Mn2–Mn2 at 6.58 Å, −100; parallel, 0. With each relaxed and with the full k-points, this state lies 118 meV per Mn below parallel spins. The list leaves out further states, from −92 up.", "Band gap (BLYP): 1.41 eV, indirect, from Γ to M. The least direct gap is 1.42 eV, at M."]}, "run_times": {"this_calculation": ["The learned potential PET-OMat, first guess at the structure, which DFT may not use (30 atoms): 15 s on 4 vCPUs (Intel Xeon).", "BLYP single point, 46 runs (30 atoms, spin-polarised): from 9 s to 37 s (both of those: 50 k-points, light settings) on 4 vCPUs, summing to 15 min.", "BLYP single point, 11 runs (spin-polarised): from 8 s (30 atoms, 144 k-points) to 38 s (60 atoms, 36 k-points, light settings) on 16 vCPUs (AMD EPYC), summing to 3.8 min.", "BLYP relaxation, 2 runs (30 atoms, spin-polarised, 7 steps): 10 s (36 k-points) and 11 s (72 k-points) on 16 vCPUs (AMD EPYC).", "BLYP single point with band energies, 2 runs (30 atoms, 144 k-points, spin-polarised): 25 s (bands at 48 k-points) and 46 s (bands at 12 k-points) on 16 vCPUs.", "Together these used 2.4 vCPU-hours."]}}